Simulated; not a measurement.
{"formula": "PbNiF6", "space_group": "R-3", "property": "effective masses", "method": {"name": "r²SCAN+U without spin–orbit coupling or phonons, as the bare bands' conductivity masses, averaged over each edge's carriers at 300 K", "program": "The DFT code and BoltzTraP2 26.3.1"}, "notes": ["A carrier's mass is the harmonic mean over directions.", "The distance to the next band is the least at one k-point, among the states within 0.1 eV of the edge.", "The masses are averaged over magnetic domains.", "The moments are held in their order, which a real crystal may have lost at 300 K. Another order, even of nearly the same energy, can halve or double a heavy mass.", "These masses can depend strongly on the U, and with the same U two codes differed by a quarter in one of our tests. Real carriers in such a crystal may hop as small polarons, which are left out.", "The remaining notes are on the crystal's structure and ground state.", "In our tests on five chlorides and bromides, the gap in r²SCAN with a U was up to 1.5 eV too narrow. We have tested no fluoride, whose gap may be several eV too narrow.", "r²SCAN+U can choose the wrong magnetic order, or give one to a crystal that really has none."], "caution": "Some of these results are doubtful; see the notes after them.", "values": {"electron_mass_mₑ": 0.77, "electron_masses_by_direction_mₑ": {"in the ab plane": 0.8, "along c": 0.71}, "electron_density_of_states_mass_mₑ": 0.75, "effective_density_of_conduction_states_at_300_K_per_cm3": 1.6e+19, "distance_to_the_next_conduction_band_of_its_spin_eV": 0.98, "hole_mass_mₑ": 11, "hole_masses_by_direction_mₑ": {"in the ab plane": 13, "along c": 9.2}, "hole_density_of_states_mass_mₑ": 16, "effective_density_of_valence_states_at_300_K_per_cm3": 1.6e+21, "distance_to_the_next_valence_band_of_its_spin_eV": 0.0}, "structure": {"cell": {"a": 5.115, "c": 14.218}, "sites": [["Pb", "3a", 0, 0, 0], ["Ni", "3b", 0, 0, 0.5], ["F", "18f", 0.0096, 0.3573, 0.2485]], "relaxed_in": "r²SCAN+U (U = 2.4 eV on Ni)", "starting_structure": "a measured one from the Crystallography Open Database"}, "ground_state": {"method": "r²SCAN+U", "program": "dft", "energy_above_hull_meV_per_atom": 0, "magnetic_order": "antiferromagnetic"}, "notes_on_the_results": {"notes": ["The magnetic cell is twice as large as the crystal's primitive cell. That folds the bands, so the next band can be the same one, brought from another wavevector."], "on_the_method": {"known_error": "We have no test on magnets or on bands as narrow as its holes', whose masses depend strongly on the functional and the U, and whose real carriers often hop as small polarons."}}, "run_times": {"this_property": ["r²SCAN+U single point with band energies, 5 runs (16 atoms, 216 k-points, spin-polarised): from 33 s (bands at 170 k-points) to 53 s (bands at 300 k-points) on 16 vCPUs (AMD EPYC), summing to 3.4 min.", "BoltzTraP2, band interpolation and Boltzmann transport (16 atoms, 12 bands, 566 irreducible k-points): 15 s on 4 vCPUs (AMD EPYC).", "Together these used 55 vCPU-minutes."]}}